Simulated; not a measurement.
{"formula": "Na3GaF6", "space_group": "P2_1/c", "property": "electronic permittivity and Born charges", "method": {"name": "HSE06 perturbation theory, with the ions held, on the structure from r²SCAN", "program": "dft", "known_error": "In our tests of HSE06 on 19 crystals without moments, the electronic permittivity was typically 2% from the measured one, and at worst 35% too low."}, "notes": ["The indices and the reflectance, at normal incidence, hold well below the gap and above the vibrations, and the polarisability is by Clausius and Mossotti's relation. A single permittivity is a mean over directions, and the single index and the reflectance follow from the mean electronic permittivity. The principal indices are listed lowest first, and the birefringence is their spread.", "Tensors have x along a and y in the plane of a and b, and a Born tensor is that of the atom at its site's listed position, with a row for each direction of the field. An element's sites are numbered in the structure's order.", "The structure's stability wasn't tested in HSE06.", "The remaining notes are on the crystal's structure and ground state.", "The gap of a halide in r²SCAN is typically 25 to 35% too narrow, by our tests."], "structure": {"cell": {"a": 5.418, "b": 5.68, "c": 9.478, "beta": 124.32}, "sites": [["Na", "2a", 0, 0, 0], ["Na", "4e", 0.2255, 0.0613, 0.7449], ["Ga", "2d", 0.5, 0, 0.5], ["F", "4e", 0.1636, 0.1774, 0.4479], ["F", "4e", 0.2608, 0.7232, 0.4281], ["F", "4e", 0.3928, 0.0547, 0.2745]], "relaxed_in": "r²SCAN", "starting_structure": "a calculated one from the Open Quantum Materials Database"}, "values": {"electronic_permittivity": 1.88, "refractive_index": 1.37, "principal_refractive_indices": [1.371, 1.371, 1.374], "birefringence": 0.002, "reflectance_below_the_gap": 0.025, "electronic_polarisability_Å3_per_formula_unit": 6.54, "electronic_permittivity_tensor": [[1.88, 0, 0], [0, 1.88, 0], [0, 0, 1.88]], "born_charges_e": [{"site": "Na1", "mean": 1.08, "tensor": [[1.07, 0.03, -0.04], [-0.03, 1.09, 0.01], [0.04, 0.03, 1.08]]}, {"site": "Na2", "mean": 1.07, "tensor": [[1.08, 0.01, 0.02], [0.02, 1.07, 0.02], [-0.01, 0.04, 1.07]]}, {"site": "Ga", "mean": 2.84, "tensor": [[2.85, 0.03, 0.03], [0.01, 2.83, -0.01], [0.01, 0.01, 2.84]]}, {"site": "F1", "mean": -1.01, "tensor": [[-1.17, 0.21, -0.07], [0.21, -0.99, 0.06], [-0.07, 0.05, -0.87]]}, {"site": "F2", "mean": -1.02, "tensor": [[-0.96, -0.2, -0.09], [-0.2, -1.2, -0.14], [-0.09, -0.13, -0.89]]}, {"site": "F3", "mean": -1.01, "tensor": [[-0.9, -0.01, 0.15], [0.01, -0.84, 0.08], [0.14, 0.08, -1.28]]}]}, "ground_state": {"method": "r²SCAN", "program": "dft", "energy_above_hull_meV_per_atom": 0, "magnetic_order": "none"}, "run_times": {"this_property": ["HSE06 single point (20 atoms, 12 k-points): 14 s on 16 vCPUs (AMD EPYC).", "HSE06 DFPT permittivity and Born charges with their ground state (20 atoms, 12 k-points, further k-points of its own for the field's response): 53 s on 16 vCPUs (AMD EPYC).", "Together these used 18 vCPU-minutes."]}}